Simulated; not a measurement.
{"formula": "Sr2VN3", "space_group": "C2/c", "property": "electronic permittivity and Born charges", "method": {"name": "HSE06 perturbation theory, with the ions held, on the structure from r²SCAN", "program": "dft", "known_error": "In our tests of HSE06 on 19 crystals without moments, the electronic permittivity was typically 2% from the measured one, and at worst 35% too low."}, "notes": ["Those differ slightly, which adds to the error of any difference between the runs, and can by itself fail a check.", "The indices and the reflectance, at normal incidence, hold well below the gap and above the vibrations, and the polarisability is by Clausius and Mossotti's relation. A single permittivity is a mean over directions, and the single index and the reflectance follow from the mean electronic permittivity. The principal indices are listed lowest first, and the birefringence is their spread.", "Tensors have x along a and y in the plane of a and b, and a Born tensor is that of the atom at its site's listed position, with a row for each direction of the field. An element's sites are numbered in the structure's order.", "The structure's stability wasn't tested in HSE06.", "The remaining notes are on the crystal's structure and ground state.", "The gap in r²SCAN is typically 20 to 30% too narrow, by our tests."], "caution": "Some of these results are doubtful; see the notes after them.", "structure": {"cell": {"a": 5.703, "b": 10.987, "c": 12.296, "beta": 90.75}, "sites": [["Sr", "8f", 0.2456, 0.1109, 0.4228], ["Sr", "8f", 0.2464, 0.1973, 0.8539], ["V", "8f", 0.2449, 0.4978, 0.3359], ["N", "4e", 0, 0.0237, 0.25], ["N", "4e", 0, 0.5516, 0.25], ["N", "8f", 0.2239, 0.3399, 0.3666], ["N", "8f", 0.2394, 0.0894, 0.0467]], "relaxed_in": "r²SCAN", "starting_structure": "a calculated one from the Materials Project"}, "values": {"electronic_permittivity": 5.75, "refractive_index": 2.4, "principal_refractive_indices": [2.309, 2.411, 2.468], "birefringence": 0.159, "reflectance_below_the_gap": 0.169, "electronic_polarisability_Å3_per_formula_unit": 14.1, "electronic_permittivity_tensor": [[6.07, 0, -0.07], [0, 5.33, 0], [-0.07, 0, 5.83]], "born_charges_e": [{"site": "Sr1", "mean": 2.32, "tensor": [[2.08, 0.01, -0.07], [-0.02, 2.24, -0.35], [0.03, -0.3, 2.63]]}, {"site": "Sr2", "mean": 2.6, "tensor": [[2.43, -0.02, 0.05], [-0.06, 2.83, 0.24], [-0.01, -0.17, 2.53]]}, {"site": "V", "mean": 4.04, "tensor": [[4.93, -0.25, -0.09], [0.07, 3.24, 0.37], [-0.13, -0.35, 3.97]]}, {"site": "N1", "mean": -3.35, "tensor": [[-5.78, 0, 2.82], [0, -1.17, 0], [2.19, 0, -3.1]]}, {"site": "N2", "mean": -3.23, "tensor": [[-5.26, 0, -2.7], [0, -1.45, 0], [-1.85, 0, -2.98]]}, {"site": "N3", "mean": -2.73, "tensor": [[-1.89, -0.23, 0.07], [-0.13, -4.2, 0.61], [0.04, 0.89, -2.09]]}, {"site": "N4", "mean": -2.94, "tensor": [[-2.02, 0.02, -0.02], [0.1, -2.8, 1.22], [-0.1, 1.36, -4.0]]}]}, "ground_state": {"method": "r²SCAN", "program": "dft", "energy_above_hull_meV_per_atom": 0, "magnetic_order": "none"}, "notes_on_the_results": {"notes": ["The field's k-mesh was a little too coarse. So HSE06's response is corrected by two thirds of the change that r²SCAN shows from that mesh to a converged one, since HSE06's electronic permittivity changed by about that share in our tests. Uncorrected, the mean electronic permittivity is 5.64."]}, "run_times": {"this_property": ["HSE06 single point (24 atoms, 12 k-points): 22 s on 16 vCPUs (AMD EPYC).", "HSE06 DFPT permittivity and Born charges with their ground state (24 atoms, 12 k-points): 18 min on 16 vCPUs (AMD EPYC).", "r²SCAN DFPT permittivity and Born charges with their ground state (24 atoms, 12 k-points): 68 s on 16 vCPUs (AMD EPYC).", "r²SCAN DFPT permittivity and Born charges with their ground state (24 atoms, 48 k-points, further k-points of its own for the field's response): 57 s on 16 vCPUs (AMD EPYC).", "Together these used 5.4 vCPU-hours."]}}